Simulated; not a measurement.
{"formula": "Cu2AsS3", "space_group": "Cmc2_1", "property": "orbital make-up of the electronic states", "method": {"name": "r²SCAN, with Löwdin's projections of the states", "program": "our DFT code", "known_error": "In our tests on 61 crystals, our DFT code and VASP agreed within 0.05 eV on a centre and 1 point on a share nine times in ten, but another choice of orbitals often changes a share by 10 to 60% of itself, and typically moves a centre by 0.1 eV, or by 0.3 for an early metal's d and 0.7 for a metal's p."}, "notes": ["Our DFT code projects the states on free atoms' orbitals, made orthogonal by Löwdin's method, and our own script averages over energy, so counts and shares are approximate.", "A shell's centre is the mean energy of the middle 80% of its filled states, over all its element's atoms, and its marks are the means around their 10% and 90% points. Its count includes its share of the bonds, so a formally empty shell has one too.", "Energies are from the Fermi level, and states are counted down to −12 eV, or −17 for As 4s, As 4p and S 3p. A shell may have gaps between its marks, so its centre is a mean and needn't be a level. Weight in a distant band can pull a mark far out, and the centre too.", "Densities of states are of both spins, and are converged to about 5%, except beside narrow peaks and in dips. Those at the Fermi level are averaged over about 0.1 eV, so beside a steep edge they take in its tail.", "The rest of the states lies in shells that aren't named, such as most elements' outer s, or in no orbital, as between the atoms. Most metals' empty p shells aren't projected on, so their neighbours' counts and shares take in part of that weight."], "values": {"filled_shells": {"Cu 3d": {"electrons_per_atom": 9.6, "centre_eV": -2.31, "lower_mark_eV": -4.2, "upper_mark_eV": -0.9}, "As 4s": {"electrons_per_atom": 1.8, "centre_eV": -10.85, "lower_mark_eV": -15.3, "upper_mark_eV": -2.5}, "As 4p": {"electrons_per_atom": 2.8, "centre_eV": null, "lower_mark_eV": null, "upper_mark_eV": -1.3}, "S 3p": {"electrons_per_atom": 4.7, "centre_eV": -3.8, "lower_mark_eV": -6.4, "upper_mark_eV": -0.6}}, "states_at_the_fermi_level_per_eV_per_atom": 0.56, "mean_states_per_eV_per_atom_in_ranges_from_the_fermi_level": {"−1.5 to 0 eV": 0.87, "−0.3 to 0 eV": 0.65, "0 to 0.3 eV": 0.4, "0 to 1.5 eV": 0.11}, "shares_at_the_fermi_level_percent": {"S 3p": 54, "Cu 3d": 36, "As 4p": 4, "As 4s": 3, "the rest": 4}, "states_at_the_fermi_level_per_eV_per_atom_of_its_element": {"Cu 3d": 0.6, "As 4s": 0.088, "As 4p": 0.12, "S 3p": 0.6}}, "structure": {"cell": {"a": 10.775, "b": 7.253, "c": 6.043}, "sites": [["Cu", "8b", 0.1765, 0.1504, 0], ["As", "4a", 0, 0.3038, 0.4857], ["S", "4a", 0, 0.2601, 0.8506], ["S", "8b", 0.1754, 0.1473, 0.3731]], "relaxed_in": "r²SCAN", "starting_structure": "a calculated one from the Alexandria database"}, "ground_state": {"method": "r²SCAN", "program": "our DFT code", "energy_above_hull_meV_per_atom": 72, "magnetic_order": "none"}, "notes_on_the_results": {"notes": ["Part of As 4p lies far down, among the s bands, which pull its lower mark down to −12.4 eV, and can pull its centre too, which comes out at −4.87 eV, so neither is given as a value.", "Within 1.5 eV of the Fermi level the density of states, per eV and atom and averaged over about 0.1 eV, is highest (1.29) at the lower end of that range. Within 1.5 eV of the Fermi level it is lowest (0.000) at +1.30 eV."]}, "run_times": {"this_property": ["Our DFT code, r²SCAN single point with density of states (12 atoms, 6×6×6 k-mesh, 11×11×11 k-mesh for the density of states): 55 s on 16 vCPUs (AMD EPYC)."]}}